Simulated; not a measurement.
{"formula": "Tm(HCO2)3", "space_group": "R3m", "property": "Bader charges", "method": {"name": "r²SCAN, with Bader's analysis of the density", "program": "our DFT code", "known_error": "In our tests on ten compounds of lanthanides with 4f in the core, our DFT code's charge on the lanthanide was 0.03 to 0.08 e higher than VASP's, and no other element's differed by more."}, "notes": ["A Bader charge is not an oxidation state: in a salt it's usually smaller, and in an alloy it also counts how the atoms share the space.", "Our own script averages the atoms' charges, and gives any maximum of the density on a bond between two like atoms of a non-metal or metalloid to those atoms.", "The remaining notes are on the crystal's structure and ground state.", "Tm is calculated as trivalent, with its 4f electrons held in the core, so their moment and levels are left out. Its PAW file is pslibrary's, regenerated with an added f projector that was set by agreement with VASP.", "Tm's empty 4f level may really lie below the conduction band, and narrow the gap.", "The gap in r²SCAN is usually too narrow, unless a real 4f level lies inside it."], "structure": {"cell": {"a": 10.248, "c": 3.908}, "sites": [["Tm", "3a", 0, 0, 0], ["H", "9b", 0.1613, 0.8387, 0.4809], ["C", "9b", 0.1794, 0.8206, 0.2134], ["O", "9b", 0.1302, 0.8698, 0.9833], ["O", "9b", 0.2497, 0.7503, 0.159]], "relaxed_in": "r²SCAN", "starting_structure": "a calculated one from the Materials Project"}, "values": {"mean_charges_e": {"Tm": 2.34, "H": 0.14, "C": 1.67, "O": -1.29}, "mean_basin_volumes_Å3": {"Tm": 12.2, "H": 4.0, "C": 5.6, "O": 12.9}}, "ground_state": {"method": "r²SCAN", "program": "our DFT code", "energy_above_hull_meV_per_atom": 132, "magnetic_order_without_4f_moments": "none"}, "run_times": {"this_property": ["Our DFT code, r²SCAN single point with Bader charges (13 atoms, 432 k-points): 19 s on 4 vCPUs (AMD EPYC)."]}}